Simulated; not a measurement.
{"formula": "TmP5", "space_group": "P2_1/m", "property": "surface energy and band edges", "of": {"face": "(1 0 -1)", "termination": "P, with TmP2 at 1.09 Å beneath it as cut"}, "method": {"name": "r²SCAN on a slab, with HSE06 for the band edges that are marked so", "program": "our DFT code", "known_error": "In our tests on ten faces, ionisation energies were on average 0.4 eV off in HSE06 and 0.8 in r²SCAN, and up to 1.1 and 1.7 too low (MgO), and seven faces' affinities 0.3 and 0.4 eV off on average, and up to 0.9 and 1.2; the surface energy is untested."}, "notes": ["The cut isn't flat, but goes round some atoms.", "The cut breaks 10.0 Tm–P (2.97 to 3.02 Å) and 3.3 P–P (2.18 Å) bonds per nm², for the two new faces together.", "The band edges leave out the 4f levels of Tm, which may really lie in the gap and set the ionisation energy or the affinity.", "The slab is bare and stoichiometric. A learned potential (PET-OMat) chose its cut and starting positions, from which r²SCAN relaxed it, with its middle held. A reconstruction may have been missed.", "The remaining notes are on the crystal's structure and ground state.", "Tm is calculated as trivalent, with its 4f electrons held in the core, so their moment and levels are left out. Its PAW file is pslibrary's, regenerated with an added f projector that was set by agreement with VASP.", "Tm's empty 4f level may really lie below the conduction band, and narrow the gap."], "caution": "The crystal's structure or ground state is in some doubt; see the notes after the results.", "structure": {"cell": {"a": 4.926, "b": 9.335, "c": 5.314, "beta": 102.45}, "sites": [["Tm", "2e", 0.0014, 0.25, 0.3474], ["P", "2e", 0.275, 0.25, 0.8916], ["P", "4f", 0.285, 0.5286, 0.4041], ["P", "4f", 0.3841, 0.5929, 0.0437]], "relaxed_in": "r²SCAN", "starting_structure": "a calculated one from the Materials Project", "slab": {"atoms": 60, "thickness_A": 19.9, "surface_cell": {"a": 6.42, "b": 9.34, "gamma": 90.0}}}, "values": {"surface_energy_J_per_m2": 0.79, "ionisation_energy_eV": 5.09, "electron_affinity_eV": 4.76, "ionisation_energy_hse06_eV": 5.35, "electron_affinity_hse06_eV": 4.67, "gap_at_face_eV": 0.33, "tensile_surface_stress_averaged_over_directions_N_per_m": 1.1, "outer_atoms_move_out_from_slab_middle_A": {"P": 0.22}}, "ground_state": {"method": "r²SCAN", "program": "our DFT code", "energy_above_hull_meV_per_atom": 0, "magnetic_order_without_4f_moments": "none"}, "notes_on_the_results": {"notes": ["Another cut of this face gives 0.92 J/m².", "The remaining notes are on the crystal's structure and ground state.", "In r²SCAN, a gap as narrow as this crystal's is often half the real one, or less."]}, "run_times": {"this_property": ["The learned potential PET-OMat, first guess at the structure, which DFT may not use (12 atoms): 12 s on 4 vCPUs (AMD EPYC).", "The learned potential PET-OMat, screening and relaxations of candidate slabs, 4 runs (at most 128 atoms): from 45 s (1 face) to 5.7 min (14 faces) on 16 vCPUs (AMD EPYC), summing to 10 min.", "Our DFT code, r²SCAN relaxation in a fixed cell, 11 runs (cell with vacuum): from 47 s (36 atoms, 12 k-points, 7 steps) to 3.6 min (60 atoms, 9 k-points, 24 steps) on 16 vCPUs (Intel Xeon), summing to 17 min.", "Our DFT code, r²SCAN single point, 17 runs: from 14 s (24 atoms, 16 k-points, cell with vacuum) to 83 s (84 atoms, 9 k-points, cell with vacuum) on 16 vCPUs (Intel Xeon), summing to 12 min.", "Our DFT code, r²SCAN single point, 4 runs: from 19 s (12 atoms, 135 k-points) to 47 s (36 atoms, 6 k-points, cell with vacuum) on 4 vCPUs (Intel Xeon), summing to 1.8 min.", "Our DFT code, r²SCAN single point with band energies, 4 runs (cell with vacuum): from 71 s (60 atoms, 15 k-points, bands at 14 k-points) to 2.3 min (72 atoms, 18 k-points, bands at 22 k-points) on 16 vCPUs (Intel Xeon), summing to 7.4 min.", "Our DFT code, r²SCAN single point with band energies, 2 runs (12 atoms, bands at 1 k-point): 13 s (72 k-points) and 13 s (90 k-points) on 4 vCPUs (Intel Xeon).", "Our DFT code, HSE06 single point with band energies (12 atoms, 72 k-points, bands at 3 k-points): 2.4 min on 16 vCPUs (Intel Xeon).", "Our DFT code, HSE06 single point, 5 runs (cell with vacuum): from 8.3 min (24 atoms, 16 k-points) to 2.4 h (60 atoms, 4 k-points) on 16 vCPUs, summing to 3.7 h.", "Together these used 73 vCPU-hours.", "These runs were for 5 cuts of its faces together."]}}